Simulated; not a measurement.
{"formula": "Hf2Rh", "space_group": "Fd-3m", "property": "orbital make-up of the electronic states", "method": {"name": "r²SCAN, with Löwdin's projections of the states", "program": "our DFT code", "known_error": "In our tests on 61 crystals, our DFT code and VASP agreed within 0.05 eV on a centre and 1 point on a share nine times in ten, but another choice of orbitals often changes a share by 10 to 60% of itself, and typically moves a centre by 0.1 eV, or by 0.3 for an early metal's d and 0.7 for a metal's p."}, "notes": ["Our DFT code projects the states on free atoms' orbitals, made orthogonal by Löwdin's method, and our own script averages over energy, so counts and shares are approximate.", "A shell's centre is the mean energy of the middle 80% of its filled states, over all its element's atoms, and its marks are the means around their 10% and 90% points. Its count includes its share of the bonds, so a formally empty shell has one too.", "Energies are from the Fermi level, and states are counted down to −12 eV, or −17 for Hf 5d. A shell may have gaps between its marks, so its centre is a mean and needn't be a level. Weight in a distant band can pull a mark far out, and the centre too.", "Densities of states are of both spins, and are converged to about 5%, except beside narrow peaks and in dips. Those at the Fermi level are averaged over about 0.1 eV, so beside a steep edge they take in its tail.", "The rest of the states lies in shells that aren't named, such as most elements' outer s, or in no orbital, as between the atoms. Most metals' empty p shells aren't projected on, so their neighbours' counts and shares take in part of that weight.", "These states are calculated without spin–orbit coupling, which would split Hf 5d."], "values": {"filled_shells": {"Hf 5d": {"electrons_per_atom": 2.9, "centre_eV": -2.32, "lower_mark_eV": -4.4, "upper_mark_eV": -0.4}, "Rh 4d": {"electrons_per_atom": 8.2, "centre_eV": -3.2, "lower_mark_eV": -4.4, "upper_mark_eV": -1.7}}, "states_at_the_fermi_level_per_eV_per_atom": 0.81, "mean_states_per_eV_per_atom_in_ranges_from_the_fermi_level": {"−1.5 to 0 eV": 0.67, "−0.3 to 0 eV": 0.76, "0 to 0.3 eV": 0.99, "0 to 1.5 eV": 1.06}, "shares_at_the_fermi_level_percent": {"Hf 5d": 65, "Rh 4d": 14, "the rest": 21}, "states_at_the_fermi_level_per_eV_per_atom_of_its_element": {"Hf 5d": 0.79, "Rh 4d": 0.33}}, "structure": {"origin_choice": 2, "cell": {"a": 12.304}, "sites": [["Hf", "16c", 0, 0, 0], ["Hf", "48f", 0.4389, 0.125, 0.125], ["Rh", "32e", 0.2218, 0.2218, 0.2218]], "relaxed_in": "r²SCAN", "starting_structure": "a calculated one from the Materials Project"}, "ground_state": {"method": "r²SCAN", "program": "our DFT code", "energy_above_hull_meV_per_atom": 0, "magnetic_order": "none"}, "notes_on_the_results": {"notes": ["Within 1.5 eV of the Fermi level the density of states, per eV and atom and averaged over about 0.1 eV, is highest (1.54) at +1.30 eV. Within 1.5 eV of the Fermi level it is lowest (0.44) at −1.40 eV."]}, "run_times": {"this_property": ["Our DFT code, r²SCAN single point with density of states (24 atoms, 5×5×5 k-mesh, 10×10×10 k-mesh for the density of states): 57 s on 16 vCPUs (AMD EPYC)."]}}